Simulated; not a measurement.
{"formula": "Sr2TiRuO6", "space_group": "Fm-3m", "property": "magnetic ground state among collinear orders", "method": {"name": "r²SCAN", "program": "dft", "known_error": "On oxides and halides that come out as metals without a U in our tests, it told rightly whether a magnet has a net moment or is an antiferromagnet in 25 of 44, and gave moments to 32 of 38 that have no magnetic order. Its competing phases and elements may have used any of our builds. Put on one zero, their energies agreed within 0.13 meV per atom in nine of ten, but about one magnetic run in fifty ended in another state."}, "notes": ["The moments are spins alone, and a site's is that within a sphere whose radius is about 0.4 of its atom's shortest bond. That holds only a third to three quarters of a 4d or 5d ion's spin.", "Without a U, r²SCAN can turn an insulating oxide or halide with moments into a metal.", "r²SCAN can give a metal moments that are too large, or that the real one lacks, and can choose the wrong order."], "caution": "Some of these results are doubtful; see the notes after them.", "values": {"magnetic_order": "ferromagnetic", "kind_of_order_is_decided_in_this_method": true, "net_moment_μB_per_formula_unit": 2.0, "magnetisation_T": 0.19, "site_moments_μB": {"Ti": -0.08, "Ru": 1.12, "O": 0.1}, "spin_polarisation_at_fermi_level_percent": -100, "whole_band_gap_of_the_insulating_spin_eV": 2.06, "list_of_orders": [{"order": "parallel spins", "energy_meV_per_magnetic_atom": 0}, {"order": "spins opposed in 1/4 of the Ru–Ru pairs at 5.54 Å", "energy_meV_per_magnetic_atom": 36}, {"order": "spins opposed in half of the Ru–Ru pairs at 5.54 Å", "energy_meV_per_magnetic_atom": 84}, {"order": "spins opposed in 2/3 of the Ru–Ru pairs at 5.54 Å", "energy_meV_per_magnetic_atom": 166}]}, "structure": {"cell": {"a": 7.831}, "sites": [["Sr", "8c", 0.25, 0.25, 0.25], ["Ti", "4a", 0, 0, 0], ["Ru", "4b", 0.5, 0.5, 0.5], ["O", "24e", 0.2486, 0, 0]], "relaxed_in": "r²SCAN", "starting_structure": "a calculated one from the Alexandria database"}, "ground_state": {"method": "r²SCAN", "program": "dft", "energy_above_hull_meV_per_atom": 0}, "notes_on_the_results": {"notes": ["By their coarse meshes of k-points, the list's energies can be several meV off.", "The polarisation is averaged over about 0.1 eV, and is negative since it favours the minority spin.", "This is the lowest state found from nine collinear starts. The list's distances and energies, per Ru, are from rougher runs with fewer k-points, on the structure relaxed from parallel spins. With the two compared states relaxed and with the full k-points, the best other state of short period (spins opposed in half of the pairs at 5.54 Å) lies 68 meV per Ru higher. An order that turns over less often, as with two layers up and two down, or unevenly, as with one spin in four, lies closer to parallel spins, at +36 meV per Ru with the full k-points, but isn't counted as the best other state. The list leaves out the state without moments, which lies at +352.", "The Ru ions lie on a symmetry axis and, by a rough count from the net moment, may have their d level partly filled. Uniform strains that split it led to no clearly lower state, but no run started from a Jahn–Teller distortion that alternates from ion to ion. So r²SCAN could have missed a gap that needs such a distortion, or an order of the orbitals or charges.", "It is a half-metal, with its gap in the majority spin.", "The ground state leaves out spin–orbit coupling, which is strong on Ru, and can change or remove the moments, and with them the order and any gap."]}}